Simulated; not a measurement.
{"property": "hyperfine couplings of a paramagnetic defect, as ESR and ENDOR would see them", "host": "monoclinic ZrO₂", "formula": "ZrO2", "defect": "Rh on a site of Zr", "symbol": "Rh_Zr", "charge": 0, "spin_S": "1/2", "method": "Every coupling is calculated by DFT, and not measured, in the plane-wave PAW program VASP 6.6.1 (a patched build), with the tensors as in Szász, Hornos, Marsman and Gali (Phys. Rev. B 88, 075202). Each is under its method's name: the screened hybrid HSE06; DD-PBE0, an unscreened hybrid with a share of 1/ε∞ = 0.206 of exact exchange (with ε∞ from r²SCAN in our DFT code); the meta-GGA r²SCAN; or the GGA PBEsol. With less exact exchange a trapped carrier tends to spread further. The cell has 144 sites, on r²SCAN's lattice from our DFT code, with the Γ point alone, a cutoff of 400 eV and the PAW files O, Rh_sv_GW and Zr_sv_GW. The starting structure and the spin came from an earlier search over sites, shapes and spins, in r²SCAN and HSE06 in our DFT code. HSE06 relaxed it at that spin, aiming at forces under 0.05 eV/Å. Each method was then made self-consistent at that one structure and spin, from HSE06's orbitals. The contact term includes VASP's perturbative term for the core's polarisation at O and Rh, which VASP finds with a GGA's potential in every method. It leaves out the frozen core's polarisation at Zr. The calculation is scalar-relativistic, with no spin–orbit coupling, and so has no g shift and no orbital term. It has no vibrations either. Nuclear spins, moments and abundances are from EasySpin's table, after Stone (IAEA INDC(NDS)-0658 and 0650).", "lab_check": "For transition-metal guests' own nuclei, the method missed its check against 28 measured couplings: HSE06's median error in a coupling's size was 39%, with 8 within 30%. DD-PBE0's was 39%, r²SCAN's 51% and PBEsol's 48%. Even the 16 d³ and d⁵ ions of V to Fe, which have little orbital moment, were all too small in size in HSE06, by 30 to 57%. The 5 d⁷ and d⁸ ions of Co, Ni and Cu, whose orbital term is left out, were all too large, by 15 to 216%. For nuclei other than transition-metal guests' own, the method passed its check against 73 measured couplings of 45 centres: HSE06's median error in a coupling's size was 7%, with 65 within 30%. DD-PBE0's was 7%, r²SCAN's 10% and PBEsol's 19%. HSE06's median error in 16 measured quadrupole couplings' sizes was 8%, and 58 of 71 centres had the point group of their source's model. Signs weren't checked, and many of the measured values were read from abstracts or from others' tables. Another 8 measured centres have no finished calculation.", "known_error": "In tests in HSE06 on a few centres, the largest coupling of the atom with the most spin changed by up to 7% in a cell twice as large (5 centres, in SiC, AlN, Si₃N₄ and HfO₂), by up to 3% with a higher cutoff and finer grids (9 centres), and by under 1% when relaxed further (10). In the first two of those tests, weaker couplings changed by up to 11% and 6%. All of those were at the Γ point. For five more centres in smaller cells of InGaZnO₄, In₂O₃ and ZnO, three of them at a mean-value point, the higher cutoff and finer grids changed none by over 4%. In narrower gaps the spin reaches further, and the errors are larger: for Se⁺ in Si, in PBEsol, 512 sites on a mesh changed the nearest Si's coupling by about 20%, and a weaker one by over a factor of two. Each PAW file was tested on a few small radicals or free ions, against all-electron X2C in PySCF in the same functional, with the coupling's operator by our own code. Each isotope below has VASP's error in a for the worst test with s-like spin, and for the worst with pure p or d spin, whose a comes from polarisation alone, where there was such a test. Those errors are percentages of the all-electron HSE06 value, and a positive one lies on the side away from zero. With p or d spin, much of r²SCAN's and PBEsol's difference from HSE06 in a is this error in the core's treatment, so b and the atoms' spins compare the functionals more fairly. The field gradients weren't tested in that way. Quadrupole couplings of B, Zn, Ga, Ge and In may be somewhat off. Searching 47 defects again, with three times the random moves, found a state that was over 0.1 eV lower at 5 of their 154 stable charges (3%), all in oxides.", "definitions": "Couplings are for H = S·A·I, with the state's whole spin S, and include the sign of the isotope's magnetic moment. The isotropic part a is the contact term. The axial part b is half of the dipolar principal value of largest size, so an axial tensor has a + 2b along its axis and a − b across it. At g = 2, 28.0 MHz splits a line by 1 mT. Vzz is the electric field gradient's principal value of largest size, and η is |Vxx − Vyy|/|Vzz|. In the methods other than HSE06, b and Vzz are from the principal values whose axes lie nearest to HSE06's. An atom's spin is the net spin, in electrons, of all the space that is nearer to it than to any other atom, so a vacancy's is shared among its neighbours. The parts by angular momentum are those within its PAW sphere, which misses much of a diffuse orbital and can take in some of a neighbour's. Places are in Å from the defect's middle. They and the axes are in the Cartesian frame of the primitive cell below. A small v is a vacancy.", "notes": ["Spin lies in the d shell of Rh. Except in high-spin d⁵ and octahedral d³, the missing orbital term can change its couplings by up to a factor of three, or even their sign.", "A small a of Zr is rough, and wasn't used in finding the point group. The couplings were calculated with VASP's fine grid doubled. "], "structure_in_HSE06": {"in_words": "One Rh lies 0.30 Å from a 7-fold site of Zr, with 6 O at 1.90 to 2.21 Å.", "atoms_as_element_x_y_z_spin": ["Rh 0.00 0.00 0.00 0.71", "O -1.57 1.06 -0.09 0.13", "O -0.71 -0.80 -1.64 -0.02", "O -0.96 -1.45 0.93 0.10", "O 1.13 1.43 -0.97 0.01", "O 1.61 -1.14 -0.67 0.04", "O 0.79 1.26 1.64 0.00", "O 1.42 -1.32 2.10 0.01"]}, "spin_on_all_atoms_by_element": {"HSE06": {"O": 0.29, "Rh": 0.71, "Zr": 0.01}, "DD-PBE0": {"O": 0.3, "Rh": 0.69, "Zr": 0.01}, "r²SCAN": {"O": 0.34, "Rh": 0.65, "Zr": 0.01}, "PBEsol": {"O": 0.4, "Rh": 0.59, "Zr": 0.01}}, "isotopes": {"¹⁰³Rh": {"I": "1/2", "γ/2π_MHz/T": -1.348, "natural_abundance_percent": 100.0, "tests_on_radicals": {"with pure d spin": {"all_electron_a_in_HSE06_MHz": 95.3, "VASP's_error_percent": {"HSE06": 2, "r²SCAN": 7, "PBEsol": 1}}}}, "¹⁷O": {"I": "5/2", "γ/2π_MHz/T": -5.774, "Q_barn": -0.0256, "natural_abundance_percent": 0.038, "tests_on_radicals": {"with s-like spin": {"all_electron_a_in_HSE06_MHz": -275, "VASP's_error_percent": {"HSE06": 3, "r²SCAN": 15, "PBEsol": 6}}, "with pure p spin": {"all_electron_a_in_HSE06_MHz": -58.8, "VASP's_error_percent": {"HSE06": 5, "r²SCAN": 69, "PBEsol": 19}}, "VASP's_error_in_b_in_HSE06_percent": 2}}, "⁹¹Zr": {"I": "5/2", "γ/2π_MHz/T": -3.975, "Q_barn": -0.176, "natural_abundance_percent": 11.22, "tests_on_radicals": {"with pure d spin": {"all_electron_a_in_HSE06_MHz": 241, "VASP's_error_percent": {"HSE06": 16, "r²SCAN": 58}}, "with s-like spin": {"all_electron_a_in_HSE06_MHz": -255, "VASP's_error_percent": {"HSE06": -12, "r²SCAN": -9, "PBEsol": -10}}, "VASP's_error_in_b_in_HSE06_percent": 0}}}, "about_the_shells": "No symmetry was imposed on the runs. The approximate point group has those of the crystal's operations that keep the nearby atoms within 0.07 Å (0.2 Å in a flexible network, if its bonds match), and the main spins and their couplings within 15%, in HSE06 or on a mesh if one was run. Spins and tensors are averaged over it, since the supercell and its k-point often have less symmetry than the defect. Where they split like nuclei by more than that, the group found is too low. A shell is the nuclei of one element that lie about as far from the defect's middle and whose principal values match within about 5% of the largest, by symmetry or by chance. Its values are their mean, and its place, neighbours and axis are those of one of them. Only the defect's own atoms, those with the most spin and the most strongly coupled are given, and none that lies nearly as close to the defect's image in the next cell. The values are for one frozen structure, whose spin can be gathered on fewer atoms than ESR finds. A real centre that hops or tunnels between like distortions shows their average, and one on another of the host's sites may differ.", "approximate_point_group": "C1", "shells": [{"nucleus": "¹⁰³Rh", "count": 1, "role": "the defect's own and the one with the most spin in HSE06", "place_Å": "0.00 0.00 0.00", "neighbours": "6 O at 1.90 to 2.21 Å", "spin_on_each_atom": {"HSE06": 0.706, "DD-PBE0": 0.689, "r²SCAN": 0.651, "PBEsol": 0.59}, "spin_in_its_sphere_in_HSE06": {"s": 0.003, "p": 0.003, "d": 0.691}, "isotropic_a_MHz": {"HSE06": 42.6, "DD-PBE0": 41.6, "r²SCAN": 44.0, "PBEsol": 26.0}, "core's_part_of_a_in_HSE06_MHz": 14.5, "axial_b_MHz": {"HSE06": 23.9, "DD-PBE0": 23.4, "r²SCAN": 20.8, "PBEsol": 20.9}, "principal_values_in_HSE06_MHz": [90.4, 20.4, 17.2], "axis_of_b_in_HSE06": "0.50 0.55 0.67"}, {"nucleus": "¹⁷O", "count": 1, "place_Å": "-1.57 1.06 -0.09", "from_the_nearest_atom_with_the_most_spin_Å": 1.9, "neighbours": "1 Rh at 1.90 Å and 2 Zr at 2.10 to 2.19 Å", "spin_on_each_atom": {"HSE06": 0.132, "DD-PBE0": 0.136, "r²SCAN": 0.141, "PBEsol": 0.147}, "spin_in_its_sphere_in_HSE06": {"s": 0.002, "p": 0.104}, "isotropic_a_MHz": {"HSE06": -12.0, "DD-PBE0": -11.0, "r²SCAN": -18.7, "PBEsol": -6.67}, "core's_part_of_a_in_HSE06_MHz": 17.7, "axial_b_MHz": {"HSE06": -22.8, "DD-PBE0": -23.0, "r²SCAN": -22.8, "PBEsol": -22.4}, "principal_values_in_HSE06_MHz": [-57.7, 12.0, 9.62], "axis_of_b_in_HSE06": "-0.64 -0.40 0.66", "quadrupole_coupling_eQVzz/h_MHz": {"HSE06": -5.43, "DD-PBE0": -5.32, "r²SCAN": -5.07, "PBEsol": -4.76}, "η_in_HSE06": 0.54}, {"nucleus": "¹⁷O", "count": 1, "place_Å": "-0.96 -1.45 0.93", "from_the_nearest_atom_with_the_most_spin_Å": 1.97, "neighbours": "1 Rh at 1.97 Å and 2 Zr at 2.17 to 2.21 Å", "spin_on_each_atom": {"HSE06": 0.102, "DD-PBE0": 0.108, "r²SCAN": 0.122, "PBEsol": 0.136}, "spin_in_its_sphere_in_HSE06": {"s": 0.002, "p": 0.081}, "isotropic_a_MHz": {"HSE06": -8.46, "DD-PBE0": -7.74, "r²SCAN": -15.2, "PBEsol": -4.83}, "core's_part_of_a_in_HSE06_MHz": 13.7, "axial_b_MHz": {"HSE06": -18.0, "DD-PBE0": -18.5, "r²SCAN": -19.5, "PBEsol": -20.7}, "principal_values_in_HSE06_MHz": [-44.4, 10.7, 8.28], "axis_of_b_in_HSE06": "0.76 -0.57 -0.31", "quadrupole_coupling_eQVzz/h_MHz": {"HSE06": -6.08, "DD-PBE0": -5.94, "r²SCAN": -5.64, "PBEsol": -5.28}, "η_in_HSE06": 0.38}, {"nucleus": "¹⁷O", "count": 1, "place_Å": "1.61 -1.14 -0.67", "from_the_nearest_atom_with_the_most_spin_Å": 2.08, "neighbours": "1 Rh at 2.08 Å and 3 Zr at 2.18 to 2.30 Å", "spin_on_each_atom": {"HSE06": 0.035, "DD-PBE0": 0.036, "r²SCAN": 0.038, "PBEsol": 0.039}, "spin_in_its_sphere_in_HSE06": {"s": 0.001, "p": 0.025}, "isotropic_a_MHz": {"HSE06": -6.52, "DD-PBE0": -6.2, "r²SCAN": -8.44, "PBEsol": -4.46}, "core's_part_of_a_in_HSE06_MHz": 4.21, "axial_b_MHz": {"HSE06": -6.9, "DD-PBE0": -6.88, "r²SCAN": -7.04, "PBEsol": -6.59}, "principal_values_in_HSE06_MHz": [-20.3, 1.29, -0.53], "axis_of_b_in_HSE06": "-0.32 0.90 -0.30", "quadrupole_coupling_eQVzz/h_MHz": {"HSE06": -3.69, "DD-PBE0": -3.67, "r²SCAN": -3.61, "PBEsol": -3.48}, "η_in_HSE06": 0.39}, {"nucleus": "⁹¹Zr", "count": 1, "place_Å": "2.78 0.34 -1.95", "from_the_nearest_atom_with_the_most_spin_Å": 3.41, "neighbours": "7 O at 2.06 to 2.28 Å", "spin_on_each_atom": {"HSE06": 0.001, "DD-PBE0": 0.001, "r²SCAN": 0.002, "PBEsol": 0.003}, "spin_in_its_sphere_in_HSE06": {"s": 0.001, "d": 0.001}, "isotropic_a_MHz": {"HSE06": -5.6, "DD-PBE0": -5.83, "r²SCAN": -6.08, "PBEsol": -7.33}, "axial_b_MHz": {"HSE06": -0.84, "DD-PBE0": -0.86, "r²SCAN": -0.93, "PBEsol": -1.11}, "principal_values_in_HSE06_MHz": [-7.28, -4.93, -4.59], "axis_of_b_in_HSE06": "0.83 0.06 -0.56", "quadrupole_coupling_eQVzz/h_MHz": {"HSE06": -22.5, "DD-PBE0": -22.5, "r²SCAN": -22.5, "PBEsol": -22.4}, "η_in_HSE06": 0.73}, {"nucleus": "¹⁷O", "count": 1, "place_Å": "1.13 1.43 -0.97", "from_the_nearest_atom_with_the_most_spin_Å": 2.07, "neighbours": "1 Rh at 2.07 Å and 3 Zr at 2.17 to 2.29 Å", "spin_on_each_atom": {"HSE06": 0.011, "DD-PBE0": 0.012, "r²SCAN": 0.016, "PBEsol": 0.018}, "spin_in_its_sphere_in_HSE06": {"p": 0.006}, "isotropic_a_MHz": {"HSE06": 0.22, "DD-PBE0": 0.23, "r²SCAN": -1.33, "PBEsol": 0.42}, "core's_part_of_a_in_HSE06_MHz": 1.13, "axial_b_MHz": {"HSE06": -3.05, "DD-PBE0": -3.09, "r²SCAN": -3.33, "PBEsol": -3.45}, "principal_values_in_HSE06_MHz": [-5.87, 3.98, 2.56], "axis_of_b_in_HSE06": "-0.55 0.84 0.00", "quadrupole_coupling_eQVzz/h_MHz": {"HSE06": -4.39, "DD-PBE0": -4.36, "r²SCAN": -4.27, "PBEsol": -4.18}, "η_in_HSE06": 0.26}, {"nucleus": "⁹¹Zr", "count": 1, "place_Å": "2.33 -2.67 0.71", "from_the_nearest_atom_with_the_most_spin_Å": 3.61, "neighbours": "7 O at 2.07 to 2.27 Å", "spin_on_each_atom": {"HSE06": 0.002, "DD-PBE0": 0.002, "r²SCAN": 0.003, "PBEsol": 0.003}, "spin_in_its_sphere_in_HSE06": {"s": 0.001, "p": 0.001, "d": 0.001}, "isotropic_a_MHz": {"HSE06": -3.78, "DD-PBE0": -3.78, "r²SCAN": -3.67, "PBEsol": -3.55}, "axial_b_MHz": {"HSE06": -1.04, "DD-PBE0": -1.07, "r²SCAN": -1.1, "PBEsol": -1.21}, "principal_values_in_HSE06_MHz": [-5.87, -2.8, -2.69], "axis_of_b_in_HSE06": "0.24 -0.68 0.69", "quadrupole_coupling_eQVzz/h_MHz": {"HSE06": -20.5, "DD-PBE0": -20.5, "r²SCAN": -20.6, "PBEsol": -20.5}, "η_in_HSE06": 0.78}, {"nucleus": "¹⁷O", "count": 1, "place_Å": "-0.71 -0.80 -1.64", "from_the_nearest_atom_with_the_most_spin_Å": 1.96, "neighbours": "1 Rh at 1.96 Å and 2 Zr at 2.07 to 2.10 Å", "spin_on_each_atom": {"HSE06": -0.018, "DD-PBE0": -0.016, "r²SCAN": -0.018, "PBEsol": -0.01}, "spin_in_its_sphere_in_HSE06": {"p": -0.015}, "isotropic_a_MHz": {"HSE06": 0.14, "DD-PBE0": -0.1, "r²SCAN": 0.75, "PBEsol": -0.63}, "core's_part_of_a_in_HSE06_MHz": -2.54, "axial_b_MHz": {"HSE06": 2.16, "DD-PBE0": 1.94, "r²SCAN": 2.09, "PBEsol": 0.89}, "principal_values_in_HSE06_MHz": [4.46, -2.38, -1.66], "axis_of_b_in_HSE06": "0.41 0.39 0.82", "quadrupole_coupling_eQVzz/h_MHz": {"HSE06": -6.57, "DD-PBE0": -6.49, "r²SCAN": -6.23, "PBEsol": -6.05}, "η_in_HSE06": 0.38}], "agreement_between_methods": {"about": "Each is against HSE06. The overlap is 1 − Σ|s − s′|/Σ(|s| + |s′|) over all atoms, and is 1 where their spins are the same. The counts and the mean are over the shells above that have a principal value of 5 MHz or more in HSE06, and the mean is of the changes' sizes, in the principal value whose axis lies nearest to that of HSE06's largest. DD-PBE0 has nearly HSE06's share of exact exchange in this host, so their agreement is little test.", "DD-PBE0": {"overlap_of_the_atoms'_spins": 0.98, "shells_with_the_same_sign_of_a": "7 of 7", "same_strongest_shell": true, "mean_change_in_the_largest_principal_value_percent": 2}, "r²SCAN": {"overlap_of_the_atoms'_spins": 0.95, "shells_with_the_same_sign_of_a": "6 of 7", "same_strongest_shell": true, "mean_change_in_the_largest_principal_value_percent": 14}, "PBEsol": {"overlap_of_the_atoms'_spins": 0.89, "shells_with_the_same_sign_of_a": "7 of 7", "same_strongest_shell": true, "mean_change_in_the_largest_principal_value_percent": 14}}, "host_crystal": {"space_group": "P2_1/c", "primitive_cell_Å": ["5.1534 0.0000 -0.0098", "0.0000 5.2249 0.0000", "-0.8617 0.0000 5.2606"], "supercell_matrix": [[-1, -2, -1], [1, -2, 1], [-2, 1, 1]], "nearest_image_Å": 12.5}, "run_times": ["a rough start in PBEsol or PBEsol+U, an HSE06 relaxation, and the couplings in HSE06 and then in the three other methods, in VASP (144 atoms): 10,815 s on 16 vCPUs (AMD EPYC)."]}